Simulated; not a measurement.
{"formula": "LuFeO3", "space_group": "P6_3cm", "property": "electric field gradients and quadrupole couplings", "method": {"name": "r²SCAN+U (U = 2.5 eV on Fe)", "program": "dft", "known_error": "In our tests on 74 crystals, none a known magnet or with a U, 83 quadrupole couplings lay typically 10% from the measured ones, but small ones can be far off, and in four salts with nearly degenerate d orbitals Fe's Mössbauer splittings were mostly 1.6 to 3 times too large."}, "notes": ["The gradients are for atoms at rest. Vzz is the tensor's principal value of largest size. A coupling is the size of eQVzz/h, for the isotope's tabulated quadrupole moment Q (Stone, IAEA, INDC(NDS)-0833, 2021). A site's number counts its element's sites in the structure's order.", "Spin–orbit coupling is left out, which can move the gradients at and beside Lu. In our tests it moved some heavy elements' by next to nothing, and Bi's in Bi₂Se₃ by over half.", "The gradients are those of the magnetic state, whose order, uneven filling of the orbitals or slight distortion can give a site a gradient or an asymmetry that the structure's symmetry forbids. Where it makes a site's atoms differ, the largest is given. An NQR line leaves out the hyperfine field of that order, which would split it.", "The remaining notes are on the crystal's structure and ground state.", "In our tests on oxides, the gap in r²SCAN with a U missed measured ones by 0.5 eV on average, and was about as often too wide as too narrow.", "r²SCAN+U can choose the wrong magnetic order, or give one to a crystal that really has none."], "caution": "The crystal's structure or ground state is in some doubt; see the notes after the results.", "values": {"sites": {"Lu1": {"Vzz_1e21_V_per_m2": 3.87, "asymmetry": 0.05, "isotope": "175Lu", "quadrupole_coupling_size_MHz": 327, "highest_NQR_line_MHz": 70.0}, "Lu2": {"Vzz_1e21_V_per_m2": 17.0, "asymmetry": 0.01, "isotope": "175Lu", "quadrupole_coupling_size_MHz": 1433, "highest_NQR_line_MHz": 307}, "Fe": {"Vzz_1e21_V_per_m2": -10.2, "asymmetry": 0.19}, "O1": {"Vzz_1e21_V_per_m2": -6.83, "asymmetry": 0.15, "Vzz_axis": "along c", "isotope": "17O", "quadrupole_coupling_size_MHz": 4.23, "highest_NQR_line_MHz": 1.26}, "O2": {"Vzz_1e21_V_per_m2": -6.81, "asymmetry": 0.16, "Vzz_axis": "along c", "isotope": "17O", "quadrupole_coupling_size_MHz": 4.21, "highest_NQR_line_MHz": 1.26}, "O3": {"Vzz_1e21_V_per_m2": 2.16, "asymmetry": 0.42, "Vzz_axis": "towards a neighbouring Fe", "isotope": "17O", "quadrupole_coupling_size_MHz": 1.34, "highest_NQR_line_MHz": 0.389}, "O4": {"Vzz_1e21_V_per_m2": 2.09, "asymmetry": 0.34, "Vzz_axis": "towards a neighbouring Fe", "isotope": "17O", "quadrupole_coupling_size_MHz": 1.29, "highest_NQR_line_MHz": 0.379}}}, "structure": {"cell": {"a": 5.966, "c": 11.722}, "sites": [["Lu", "2a", 0, 0, 0], ["Lu", "4b", "1/3", "2/3", 0.0439], ["Fe", "6c", 0.334, 0, 0.2759], ["O", "2a", 0, 0, 0.3003], ["O", "4b", "1/3", "2/3", 0.2555], ["O", "6c", 0.3044, 0, 0.1105], ["O", "6c", 0.3621, 0, 0.4397]], "relaxed_in": "r²SCAN+U (U = 2.5 eV on Fe)", "starting_structure": "a calculated one from the Materials Project"}, "ground_state": {"method": "r²SCAN+U", "program": "dft", "energy_above_hull_meV_per_atom": 0, "magnetic_order": "antiferromagnetic"}, "notes_on_the_results": {"notes": ["By Löwdin's projections, O1's p orbital along the axis of Vzz holds 1.79 electrons, and the two across it 1.69 each on average; O2's p orbital along the axis of Vzz holds 1.79 electrons, and the two across it 1.69 each on average; O3's p orbital along the axis of Vzz holds 1.67 electrons, and the two across it 1.70 each on average. These counts move charge from anions to cations, so they compare only between sites with like neighbours, and to about 0.03 electron. In our tests an imbalance of under 0.2 electron followed the gradient poorly.", "The remaining notes are on the crystal's structure and ground state.", "In rougher runs, whose k-points may differ, another magnetic order lies only 0.1 meV per Fe above the one that is given, and has a gap in r²SCAN+U that is about 0.3 eV narrower.", "A non-collinear magnetic order, of which none was calculated, is likely to be lower.", "In its magnetic order, a distortion shifts atoms by up to 0.02 Å, which is averaged out in the structure that is given."]}, "run_times": {"this_property": ["r²SCAN+U single point with electric field gradients (60 atoms, 96 k-points, spin-polarised): 14 min on 16 vCPUs (AMD EPYC).", "r²SCAN+U single point (60 atoms, 96 k-points, spin-polarised): 18 min on 16 vCPUs (AMD EPYC).", "Together these used 8.7 vCPU-hours."]}}